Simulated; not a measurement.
{"formula": "Ba2Sr6MnTi7O24", "space_group": "Cmm2", "property": "band gap and magnetic moments under pressure", "method": {"name": "r²SCAN+U (U = 1.7 eV on Mn and 1.4 eV on Ti), from cells of slightly less and more volume with the shape and atoms relaxed, at 0 K", "program": "dft", "known_error": "In our tests of r²SCAN on nine mostly stiff crystals without moments, the gap's dE/d ln V was on average 1.0 eV from the measured one and its dE/dP 7 meV per GPa, though a soft crystal's error per GPa can be many times that, and those tests say nothing of a magnet's slopes."}, "notes": ["The remaining notes are on the crystal's structure and ground state.", "In our tests on oxides, the gap in r²SCAN with a U missed measured ones by 0.5 eV on average, and was about as often too wide as too narrow.", "r²SCAN+U can choose the wrong magnetic order, or give one to a crystal that really has none."], "values": {"gap_slope_with_pressure_meV_per_GPa": null, "gap_slope_with_log_volume_eV": null, "least_direct_gap_slope_with_log_volume_eV": null, "log_moment_slope_with_log_volume": null, "hydrostatic_bulk_modulus_GPa": null}, "structure": {"cell": {"a": 11.084, "b": 11.087, "c": 7.844}, "sites": [["Ba", "4d", 0.2485, 0, -0.0021], ["Sr", "4d", 0.2488, 0, 0.4942], ["Sr", "4e", 0, 0.2475, -0.0024], ["Sr", "4e", 0, 0.249, 0.4945], ["Mn", "2a", 0, 0, 0.2481], ["Ti", "2a", 0, 0, 0.74], ["Ti", "2b", 0, 0.5, 0.2467], ["Ti", "2b", 0, 0.5, 0.7422], ["Ti", "4c", 0.25, 0.25, 0.2477], ["Ti", "4c", 0.25, 0.25, 0.7426], ["O", "2a", 0, 0, 0.0044], ["O", "2a", 0, 0, 0.4949], ["O", "2b", 0, 0.5, 0.4988], ["O", "2b", 0, 0.5, 1.0003], ["O", "4c", 0.25, 0.25, 0.4982], ["O", "4c", 0.25, 0.25, 1], ["O", "8f", 0.1218, 0.1241, 0.2532], ["O", "8f", 0.1237, 0.1257, 0.7441], ["O", "8f", 0.1244, 0.3738, 0.2534], ["O", "8f", 0.1242, 0.3738, 0.7448]], "relaxed_in": "r²SCAN+U (U = 1.7 eV on Mn and 1.4 eV on Ti)", "starting_structure": "a calculated one from the Materials Project"}, "ground_state": {"method": "r²SCAN+U", "program": "dft", "energy_above_hull_meV_per_atom": 14, "band_gap_eV": 2.06, "magnetic_order": "antiferromagnetic"}, "notes_on_the_results": {"notes": ["Under pressure the cell's shape doesn't follow smoothly, so the numbers that follow may be far off, and don't count as results. With 2% less and more volume (steps of 0.02 in ln V), and the shape and atoms relaxed, in the same magnetic order, the pressure changes by +3.83 and −3.04 GPa, which is a bulk modulus of 172 GPa. Each 1% of volume changes a by 0.31%, b by 0.31% and c by 0.39%. The r²SCAN+U gap changes by +130 meV when squeezed and by −111 meV when stretched, so dE/d ln V is −6.01 eV and dE/dP is 35.0 meV per GPa. The least direct gap is given no slope, since the cell folds the bands of a smaller one. The integral of the spin density's size, which is 0.09 μB per atom, changes by −0.95% when squeezed and by +0.85% when stretched, so d ln m/d ln V is 0.45."]}, "run_times": {"this_property": ["r²SCAN+U relaxation in a fixed cell, 8 runs (80 atoms, 48 k-points, spin-polarised): from 3.3 min (5 steps) to 13 min (6 steps) on 16 vCPUs, summing to 51 min.", "r²SCAN+U single point with band energies, 3 runs (80 atoms, 48 k-points, bands at 36 k-points, spin-polarised): 2.7 to 6.3 min each on 16 vCPUs, summing to 12 min.", "Together these used 17 vCPU-hours."]}}